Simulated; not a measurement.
{"formula": "Na2Ni(SeO4)2·2H2O", "space_group": "P-1", "property": "surface energy and band edges", "of": {"face": "(0 1 -1)", "termination": "Na, with H at 0.10 Å beneath it as cut"}, "method": {"name": "r²SCAN+U (U = 2.4 eV on Ni) on a slab, with HSE06 for the band edges that are marked so", "program": "dft", "known_error": "Magnets with a gap are untested, and on ten faces of other crystals ionisation energies were on average 0.8 eV too low in r²SCAN and 0.4 eV off in HSE06, and up to 1.7 and 1.1 too low. No slab in those tests had a U."}, "notes": ["The slab was started in the crystal's magnetic order, and no other was tried at the face.", "The moments are sizes, for each element's outermost atoms, however deep those lie. Each is within a sphere whose radius is about 0.4 of its atom's shortest bond, so a change in that bond at the face changes the value by that alone.", "The cut breaks 20.4 Na–O (2.35 to 2.81 Å) bonds per nm², besides 5.1 H···O (1.71 Å) hydrogen bonds, for the two new faces together.", "With a U, the d or f electrons at a face may have several states, and no other was sought.", "The slab is bare and stoichiometric. A learned potential (PET-OMat) chose its cut and starting positions, from which r²SCAN+U relaxed it, with its middle held. A reconstruction may have been missed.", "The remaining notes are on the crystal's structure and ground state.", "In our tests on oxides of divalent Mn or Ni, the gap in r²SCAN with a U was mostly too narrow, by up to 1.8 eV.", "r²SCAN+U can choose the wrong magnetic order, or give one to a crystal that really has none."], "structure": {"cell": {"a": 5.49, "b": 5.918, "c": 7.148, "alpha": 108.65, "beta": 98.62, "gamma": 107.43}, "sites": [["Na", "2i", 0.3408, 0.7164, 0.2499], ["Ni", "1a", 0, 0, 0], ["H", "2i", 0.0835, 0.1523, 0.7053], ["H", "2i", 0.1385, 0.1245, 0.3886], ["Se", "2i", 0.3313, 0.669, 0.761], ["O", "2i", 0.0704, 0.9602, 0.2699], ["O", "2i", 0.0819, 0.6661, 0.8685], ["O", "2i", 0.2849, 0.367, 0.6285], ["O", "2i", 0.3504, 0.834, 0.617], ["O", "2i", 0.3956, 0.226, 0.0494]], "relaxed_in": "r²SCAN+U (U = 2.4 eV on Ni)", "starting_structure": "a measured one from the Crystallography Open Database", "slab": {"atoms": 114, "thickness_A": 15.5, "surface_cell": {"a": 7.61, "b": 10.97, "gamma": 110.2}}}, "values": {"surface_energy_J_per_m2": 0.33, "ionisation_energy_eV": 6.43, "electron_affinity_eV": 2.33, "ionisation_energy_hse06_eV": 7.22, "electron_affinity_hse06_eV": 1.91, "gap_at_face_eV": 4.1, "tensile_surface_stress_averaged_over_directions_N_per_m": -0.3, "outer_atoms_move_out_from_slab_middle_A": {"Na": -0.53}, "moment_within_spheres_of_topmost_atoms_μB": {"Ni": 1.72}, "their_moment_within_spheres_in_the_crystal_μB": {"Ni": 1.72}}, "ground_state": {"method": "r²SCAN+U", "program": "dft", "energy_above_hull_meV_per_atom": 0, "magnetic_order": "antiferromagnetic"}, "run_times": {"this_property": ["The learned potential PET-OMat, first guess at the structure, which DFT may not use (38 atoms): 11 s on 4 vCPUs (Intel Xeon).", "The learned potential PET-OMat, screening and relaxations of candidate slabs, 5 runs: from 9 s (at most 96 atoms) to 21 min (at most 200 atoms, 10 faces) on 16 vCPUs, summing to 35 min.", "r²SCAN+U relaxation in a fixed cell, 6 runs (spin-polarised, cell with vacuum): from 66 s (76 atoms, 6 k-points, 7 steps) to 3.9 min (190 atoms, 4 k-points, 7 steps) on 16 vCPUs, summing to 12 min.", "r²SCAN+U single point, 12 runs (spin-polarised): from 11 s (38 atoms, 30 k-points) to 1.9 min (190 atoms, 4 k-points, cell with vacuum) on 16 vCPUs (AMD EPYC), summing to 9.1 min.", "r²SCAN+U single point with band energies, 5 runs (spin-polarised): from 7 s (38 atoms, 18 k-points, bands at 1 k-point) to 5.7 min (190 atoms, 4 k-points, bands at 14 k-points, cell with vacuum) on 16 vCPUs (AMD EPYC), summing to 11 min.", "HSE06 single point with band energies (38 atoms, 18 k-points, bands at 1 k-point, spin-polarised): 42 s on 16 vCPUs (AMD EPYC).", "HSE06 single point, 3 runs (spin-polarised, cell with vacuum): from 3.2 min (76 atoms, 4 k-points) to 9.2 min (114 atoms, 4 k-points) on 16 vCPUs (AMD EPYC), summing to 17 min.", "Together these used 23 vCPU-hours.", "These runs were for 3 cuts of its faces together."]}}